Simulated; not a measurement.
{"formula": "Ti3NbFe", "space_group": "C2/m", "property": "magnetic ground state among collinear orders", "method": {"name": "r²SCAN", "program": "dft", "known_error": "On metals of V to Ni other than oxides and halides in our tests, it told rightly whether a magnet has a net moment or is an antiferromagnet in 82 of 96, made strong magnets' net moments 14% too large on average, and gave moments to 13 of 22 that have no magnetic order. Its competing phases and elements may have used any of our builds. Put on one zero, their energies agreed within 0.13 meV per atom in nine of ten, but about one magnetic run in fifty ended in another state."}, "notes": ["The moments are spins alone, and a site's is that within a sphere whose radius is about 0.4 of its atom's shortest bond.", "A label such as Ti1 counts that element's sites, in the structure's order.", "r²SCAN puts the magnetic metals Cr, Fe and Co too low in energy beside many of their compounds, so one that has been made can seem unstable, most of all where that element is among its competing phases.", "Plain r²SCAN's moments in the antiferromagnetic metals that we tested were about right where the measured ones are large, but 1 to 2 μB too high where those are about 2 μB or less. Plain r²SCAN also gives moments, small or large, to many metals that have no magnetic order."], "caution": "Some of these results are doubtful; see the notes after them.", "structure": {"cell": {"a": 12.592, "b": 5.382, "c": 4.98, "beta": 108.1}, "sites": [["Ti", "4i", 0.202, 0, 0.4248], ["Ti", "8j", 0.1392, 0.2536, 0.863], ["Nb", "4i", 0.4311, 0, 0.6901], ["Fe", "2a", 0, 0, 0], ["Fe", "2c", 0, 0, 0.5]], "relaxed_in": "r²SCAN", "starting_structure": "a calculated one from the Alexandria database"}, "values": {"magnetic_order": "antiferromagnetic", "kind_of_order_is_decided_in_this_method": true, "net_moment_μB_per_formula_unit": 0.0, "site_moments_μB": {"Ti1": [0.46, -0.46], "Ti2": [0.35, -0.35], "Fe1": [1.67, -1.67], "Fe2": [1.71, -1.71]}, "list_of_orders": [{"order": "the ground state's order (spins opposed in none of the Fe1–Fe2 pairs at 2.50 Å, none of the Fe1–Fe1 pairs at 5.38 Å, all of the Fe1–Fe2 pairs at 6.55 Å and all of the Fe1–Fe1 pairs at 6.79 Å)", "energy_meV_per_magnetic_atom": -24}, {"order": "spins opposed in none of the Fe1–Fe2 pairs at 2.50 Å, all of the Fe1–Fe1 pairs at 5.38 Å, half of the Fe1–Fe2 pairs at 6.55 Å and half of the Fe1–Fe1 pairs at 6.79 Å", "energy_meV_per_magnetic_atom": -10.8}, {"order": "parallel spins on Fe1 and Fe2", "energy_meV_per_magnetic_atom": 0}, {"order": "spins opposed in all of the Fe1–Fe2 pairs at 2.50 Å, none of the Fe1–Fe1 pairs at 5.38 Å, all of the Fe1–Fe2 pairs at 6.55 Å and none of the Fe1–Fe1 pairs at 6.79 Å (0.6 μB on Fe)", "energy_meV_per_magnetic_atom": 143}]}, "ground_state": {"method": "r²SCAN", "program": "dft", "energy_above_hull_meV_per_atom": 92}, "notes_on_the_results": {"notes": ["By their coarse meshes of k-points, the list's energies can be several meV off.", "Spins are parallel out to 5.93 Å, and opposed in all of the Fe1–Fe2 pairs at 6.58 Å and in all of the Fe1–Fe1 pairs at 6.85 Å. The spins form alternating (100) layers, 6.0 Å apart.", "This is the lowest state found from 15 collinear starts. The list's distances and energies, per Fe, are from rougher runs with fewer k-points, on the structure relaxed from parallel spins. With the two compared states relaxed and with the full k-points, this state lies 26 meV per Fe below the state whose large Fe spins are parallel. The list leaves out further states, from +105 up."]}}